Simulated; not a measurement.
{"formula": "PTeCl9", "space_group": "Ima2", "property": "relaxed structure and formation energy", "method": {"name": "r²SCAN+rVV10", "program": "dft", "known_error": "On crystals of molecules or chains in our tests, it missed measured formation enthalpies by 0.07 eV per atom and volumes by 3% on average. Its competing phases and elements may have used any of our builds. Put on one zero, their energies agreed within 0.13 meV per atom in nine of ten, but about one magnetic run in fifty ended in another state."}, "notes": ["The values with spin–orbit coupling rest on a further run, with no atom moved. All the others leave it out.", "The hull is built from a list of measured and predicted phases of these elements, in the same method. Most of those were relaxed by a learned potential and then loosely by DFT, which in a few left the potential's cell as it was.", "A label such as Te1 counts that element's sites, in the structure's order.", "Our list of phases has no other structure of this formula, so none was compared.", "The gap of a halide in r²SCAN+rVV10 is typically 25 to 35% too narrow, by our tests."], "structure": {"cell": {"a": 16.646, "b": 12.184, "c": 11.989}, "sites": [["P", "8c", 0.0094, 0.2237, 0], ["Te", "4b", 0.25, 0.035, 0.2921], ["Te", "4b", 0.25, 0.5984, 0.2144], ["Cl", "4b", 0.25, 0.0987, 0.7195], ["Cl", "4b", 0.25, 0.1252, 0.1121], ["Cl", "4b", 0.25, 0.199, 0.4011], ["Cl", "4b", 0.25, 0.5828, 0.9836], ["Cl", "4b", 0.25, 0.6105, 0.4129], ["Cl", "4b", 0.25, 0.6732, 0.6932], ["Cl", "8c", 0.0525, 0.6304, 0.6006], ["Cl", "8c", 0.0635, 0.6848, 0.9145], ["Cl", "8c", 0.0721, 0.1293, 0.9004], ["Cl", "8c", 0.0822, 0.1836, 0.5855], ["Cl", "8c", 0.098, 0.5884, 0.2159], ["Cl", "8c", 0.0985, 0.0462, 0.2895]], "relaxed_in": "r²SCAN+rVV10", "before_relaxation": {"source": "a measured one from the Crystallography Open Database", "space_group": "Ima2", "cell": {"a": 16.64, "b": 12.52, "c": 12.1}, "sites": [["P", "8c", 0.0104, 0.2298, 0], ["Te", "4b", 0.25, 0.0316, 0.2884], ["Te", "4b", 0.25, 0.5975, 0.2167], ["Cl", "4b", 0.25, 0.0939, 0.7292], ["Cl", "4b", 0.25, 0.1202, 0.1117], ["Cl", "4b", 0.25, 0.1939, 0.3874], ["Cl", "4b", 0.25, 0.571, 0.9828], ["Cl", "4b", 0.25, 0.6158, 0.409], ["Cl", "4b", 0.25, 0.679, 0.6954], ["Cl", "8c", 0.0516, 0.6387, 0.5976], ["Cl", "8c", 0.0632, 0.6847, 0.9173], ["Cl", "8c", 0.0719, 0.1389, 0.9027], ["Cl", "8c", 0.0807, 0.1803, 0.5829], ["Cl", "8c", 0.0993, 0.5862, 0.2202], ["Cl", "8c", 0.1007, 0.0412, 0.2832]]}}, "values": {"formation_energy_eV_per_atom": -0.848, "energy_above_hull_meV_per_atom": 0, "cohesive_energy_eV_per_atom": 2.47, "band_gap_eV": 2.22, "gap_is_direct": false, "least_direct_gap_eV": 2.25, "density_g_per_cm3": 2.61, "volume_Å3_per_atom": 27.63, "magnetic_order": "none", "formation_energy_with_spin_orbit_eV_per_atom": -0.843, "band_gap_with_spin_orbit_eV": 2.21, "least_direct_gap_with_spin_orbit_eV": 2.24, "dimensions_of_bonding": 1, "is_polar": true, "nearest_neighbours_Å": {"P–Cl": 1.94, "Te–Cl": 2.38}, "neighbours": {"P": "4 Cl (1 at 1.94, 2 at 1.95 and 1 at 1.96 Å)", "Te1 and Te2": "6 Cl at 2.38 to 2.80 Å [TeCl₆ octahedron, uneven bonds, angles 83 to 96°]", "Cl1, Cl2, Cl3, Cl5, Cl11 and Cl12": "1 Te at 2.38 to 2.53 Å", "Cl4 and Cl6": "2 Te at 2.71 to 2.80 Å (150 to 152° apart)", "Cl7, Cl8, Cl9 and Cl10": "1 P at 1.94 to 1.96 Å"}, "lowest_mixture_of_other_formulas": [{"formula": "PCl5", "space_group": "C2/m", "share_of_atoms": 0.545, "formation_energy_eV_per_atom": -0.825, "structure_is_from": "the Materials Project"}, {"formula": "TeCl4", "space_group": "C2/c", "share_of_atoms": 0.455, "formation_energy_eV_per_atom": -0.803, "structure_is_from": "the Materials Project"}], "energy_above_that_mixture_meV_per_atom": -33}, "measured": ["Measured at an unlisted temperature: a = 16.640 Å, b = 12.520 Å and c = 12.100 Å (Collins and Webster, Acta Crystallographica B 28, 1260, 1972; COD 2107357). The relaxed volume is 3.5% smaller. In the measured cell, the relaxed fractional coordinates put every atom within 0.18 Å of its measured place.", "Measured: volume 28.65 Å³/atom (diffraction)."], "notes_on_the_results": {"notes": ["DFT reaches this structure both by itself and after a learned potential has taken the relaxation's first steps. No distortion of lower symmetry was looked for, except any that an order of spins or orbitals brings, so the crystal may be unstable against one.", "Through its 4 Cl, P shares no corner. Through its 6 Cl, each Te shares corners with 2 Te (Te–Cl–Te 150 to 152°).", "The strongest bonds, judged by their lengths, form chains and separate PCl₄ groups, and the shortest contact between those is Cl–Cl at 3.22 Å.", "The formation energy is relative to black P (measured enthalpies usually start from red P or else from white P, which lies higher), trigonal Te and Cl₂ molecules.", "The PCl₅ in the mixture lies 8 meV per atom below a measured form, which is in space group P4/n (COD 1538496).", "The relaxed crystal is itself among the listed phases, one from the Materials Project, and the Materials Project or the COD lists a sample in its space group.", "No moments survive from a start with parallel spins.", "The band gap is indirect, from a point near k = (0, 0.56, 0) to the zone-boundary point k = (1, 0, 0). At their nearest, the two edges' k-points lie 0.23 Å⁻¹ apart. The least direct gap lies at a point near k = (0, 0.61, 0). Here k is in the reciprocal axes of the conventional cell."]}, "run_times": {"relaxation_and_ground_state": ["The learned potential PET-MAD, first guess at the structure, which DFT may not use (44 atoms): 15 s on 4 vCPUs (AMD EPYC).", "r²SCAN+rVV10 single point, 3 runs (44 atoms): from 12 s (8 k-points) to 20 s (2×2×2 k-mesh, spin-polarised) on 16 vCPUs (AMD EPYC), summing to 51 s.", "r²SCAN+rVV10 relaxation, 3 runs (44 atoms): from 26 s (8 k-points, 7 steps) to 39 s (2×2×2 k-mesh, 9 steps) on 16 vCPUs (AMD EPYC), summing to 96 s.", "r²SCAN+rVV10 single point with band energies, 2 runs (44 atoms, 2×2×2 k-mesh): 41 s (bands at 25 k-points) and 42 s (bands at 28 k-points) on 16 vCPUs (AMD EPYC).", "r²SCAN+rVV10+SOC single point with band energies (44 atoms, 8 k-points, bands at 11 k-points): 73 s on 16 vCPUs (AMD EPYC).", "Together these used 82 vCPU-minutes."]}}